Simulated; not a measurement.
{"title": "On bare hexagonal La₂O₃(0001), one La atom takes 3 hfac", "sort": "removal by an acid", "process": "A model of a step in thermal atomic layer etching. Materials and reagents are varied systematically, so this pair needn't be a known or workable etch.", "surface": "bare hexagonal La₂O₃(0001). The reacting atom is one of the top La atoms, chosen for its low coordination. It starts with 6 O as neighbours.", "notation": "Each energy is that of its equation's right side less the left, so it's negative where energy is released. What isn't in square brackets is a gas. hfac is hexafluoroacetylacetonate.", "series": [{"series": "On oxides, a metal atom takes 3 hfac", "what_changes": "the surface", "here": "bare hexagonal La₂O₃(0001)"}, {"series": "On bare hexagonal La₂O₃(0001), one La atom takes 3 of an anionic ligand", "what_changes": "the ligand", "here": "hfac"}, {"series": "On bare hexagonal La₂O₃(0001), one La atom takes one hfac after another", "what_changes": "their number", "here": 3}, {"series": "On oxides, a metal atom takes as many hfac as its valence", "what_changes": "the surface", "here": "bare hexagonal La₂O₃(0001)"}], "method": {"slab": "The slab was cut from the bulk crystal, with 2 layers of five planes, of which the lowest is held. Its back is bare and relaxed. For this record DFT relaxed all but the 45 held atoms of the slab's 90 (La₃₆O₅₄), in a periodic cell of 11.79 by 11.79 Å at 120° (1.20 nm²) that is 30 Å high.", "dft": "Plane-wave PAW DFT in our DFT code, with a cutoff of 570 eV (around which the plane waves fade out), a 2×2 mesh of k-points shifted from Γ by 0.5 and 0.5 of a step, Gaussian smearing of 0.02 eV and a dipole correction. Each gas is one molecule in a box, at the same cutoff. Structures were converged on r²SCAN+rVV10's own forces, to 0.03 eV/Å unless a doubt says otherwise, by our optimiser, in which a learned potential only chooses the next point. Each energy is then a single point with a search for lower electronic states, magnetic ones included. The values in HSE06-D3(BJ), rev-vdW-DF2, RPBE and ωB97M-V are such single points on r²SCAN+rVV10's structures, and not those methods' own minima or saddles. RPBE has no dispersion term, so can put a state that dispersion binds, as it does a large adsorbed molecule, far too high.", "search": "Each changed surface was searched with the potential PET-MAD-S 1.6, learned from r²SCAN without spin, with D3(BJ) added, in 432 to 480 relaxations from random starts, short hot dynamics, ligands placed anew, hops of anions and hops of protons. Only forms in which every ligand is whole and bonded to the reacting atom, and no other metal atom has moved by over 1.6 Å, were counted. Those counts include a deeper search, from new starts and with more moves of anions, for the surface with 2 hfac on its La atom and 2 H on its O atoms, the surface with 3 hfac on its La atom and 3 H on its O atoms and the surface without its La atom and with 3 H in its place. The vacancy was also searched without the limit on moves, which gained 0.1 eV at most. Molecules' shapes and spins were searched with the learned potential OrbMol-v2. DFT relaxed the lowest one or few of each, and its own lowest is given. A lower form may exist.", "crystal": "The bulk crystal is La₂O₃ in the space group P-3m1, relaxed in r²SCAN+rVV10, with a 6×6×3 mesh of k-points."}, "known_errors": ["This sort missed our check against whether acetylacetone etches oxide powders continuously, a little or not at all, which tests only an order. Over 9 cases, the energy of an atom's whole removal from one flat face in r²SCAN+rVV10 put 7 of 20 like pairs (35%) in the measured order, where the mark was 75% and chance gives 50%. So these energies alone don't tell which oxides an acid etches. No other acid was tested. Split afterwards, 4 of 6 pairs of one valence were right, but only 3 of the other 14. The likely reason is that these energies lack the entropy of the gas that is used up, and so favour a metal that takes more ligands.", "A search with twice the effort and another seed led DFT to a form of one of the changed surfaces over 0.1 eV lower in 11 of 46 repeated cases (by up to 1.33 eV). Those repeats were made without any deeper search. On halides, slabs with 1.5 to 2.1 times the atoms changed 12 cases' energies by 0.076 eV on average (2.1% of their mean size), and by at most 0.22. VASP, on the same structures and where it found the same total moments, changed 26 cases' energies by 0.035 eV on average (1.3% of their mean size), and by at most 0.18. A finer k-mesh changed 24 cases' energies by 0.007 eV on average (0.2% of their mean size), and by at most 0.08.", "With two or more ligands on the atom, one search alone can miss a far lower form. ", "Molecules and crystals passed our check of the changes between like cases, against measured or tabulated enthalpies, which include the vibrations that these energies lack. r²SCAN+rVV10's mean errors, with their shares of the enthalpies' mean size, were 0.17 eV (5%) for 19 sublimations of halides, 0.10 eV (9%) for 13 gaseous dimers and adducts, 0.31 eV (33%) for 9 gas reactions that each exchange two to four F for Cl (half of it from InF₃ alone) and 0.33 eV (35%) for 4 reactions that form gaseous acetylacetonates. In the first two groups its values mostly lie above the enthalpies. On r²SCAN+rVV10's structures the four shares were 4, 8, 50 and 52% in HSE06-D3(BJ); 11, 10, 39 and 46% in rev-vdW-DF2; 43, 42, 41 and 53% in RPBE; 4, 5, 35 and 24% in ωB97M-V.", "Energies are electronic ones, extrapolated to no smearing, with no zero-point, thermal or entropy terms and no spin–orbit coupling. They hold for this slab and coverage, and the slab's size wasn't varied for this case.", "These are differences between minima. No barrier was calculated, nor any decomposition of the ligands, and each gas is the one written molecule, though some would condense or form larger ones."], "doubts": ["Some of these results are doubtful; see the notes after them."], "values": [{"quantity": "energy to take up the last ligand from its acid", "definition": "[the surface with 2 hfac on its La atom and 2 H on its O atoms] + Hhfac → [the surface with 3 hfac on its La atom and 3 H on its O atoms]", "eV": {"r²SCAN+rVV10": -2.4, "HSE06-D3(BJ)": -2.11, "rev-vdW-DF2": -1.87, "RPBE": 0.13, "ωB97M-V": -2.38}, "agreement": "The 4 methods with dispersion agree on the sign, and span 0.53 eV, or 22% of r²SCAN+rVV10's value. RPBE, without dispersion, has the opposite sign to r²SCAN+rVV10."}, {"quantity": "energy for the atom to leave with its ligands", "definition": "[the surface with 3 hfac on its La atom and 3 H on its O atoms] → [the surface without its La atom and with 3 H in its place] + La(hfac)₃", "eV": {"r²SCAN+rVV10": 5.38, "HSE06-D3(BJ)": 5.09, "rev-vdW-DF2": 4.1, "RPBE": -1.2, "ωB97M-V": 5.38}, "agreement": "The 4 methods with dispersion agree on the sign, and span 1.28 eV, or 24% of r²SCAN+rVV10's value. RPBE, without dispersion, has the opposite sign to r²SCAN+rVV10."}, {"quantity": "energy of the whole removal from this site", "definition": "[the starting surface] + 3 Hhfac → [the surface without its La atom and with 3 H in its place] + La(hfac)₃", "eV": {"r²SCAN+rVV10": -2.34, "HSE06-D3(BJ)": -2.24, "rev-vdW-DF2": -2.16, "RPBE": -2.53, "ωB97M-V": -2.49}, "agreement": "The 4 methods with dispersion agree on the sign, and span 0.33 eV, or 14% of r²SCAN+rVV10's value. RPBE, without dispersion, has the same sign as r²SCAN+rVV10."}, {"quantity": "energy of the whole removal from the bulk crystal", "definition": "[one La atom's share of the bulk crystal] + 3 Hhfac → La(hfac)₃ + 1.5 H₂O", "eV": {"r²SCAN+rVV10": -0.81, "HSE06-D3(BJ)": -0.67, "rev-vdW-DF2": -0.78, "RPBE": -1.42, "ωB97M-V": -0.93}, "agreement": "The 4 methods with dispersion agree on the sign, and span 0.26 eV, or 32% of r²SCAN+rVV10's value. RPBE, without dispersion, has the same sign as r²SCAN+rVV10."}], "notes": ["In the search for the surface with 3 hfac on its La atom and 3 H on its O atoms, the learned potential met a form 0.31 eV below its own lowest, in which a ligand was no longer bonded to the reacting atom, and which DFT didn't calculate. That form was passed over, so the state may be metastable."], "states": {"about": "All of these are r²SCAN+rVV10's, unless a key names another method. An atom's number is its place in the cell, and a bonded neighbour is any atom within about 1.3 times the sum of the covalent radii. A slab's gap and edges are those of the whole thin slab at its k-points, surface states and underside included, so they aren't the material's own. Those points omit Γ, so they can overstate even the slab's gap, and serve only to compare states. Where a molecule has no bound empty level, its LUMO is a state of its box. The dipole is the whole cell's, and is positive where its positive end is on top. Numbers differ from state to state. Positions are those of the reacting atom, its ligands and their bonded neighbours, or of the atoms around a vacancy, with the vacuum along +z.", "each": [{"state": "the starting surface", "formula": "La₃₆O₅₄", "bonded_neighbours_Å": {"La78": "O87 2.35, O90 2.35, O86 2.35, O69 2.72, O70 2.72, O72 2.72"}, "bonds_that_tie_it_to_the_surface_Å": {"La78": [2.35, 2.35, 2.35, 2.72, 2.72, 2.72]}, "bader_charges_e": {"La78": 2.09}, "gap_eV": {"r²SCAN+rVV10": 4.45, "HSE06-D3(BJ)": 5.39}, "band_edges_from_the_vacuum_eV": {"r²SCAN+rVV10": {"highest_filled": -5.74, "lowest_empty": -1.29}, "HSE06-D3(BJ)": {"highest_filled": -6.37, "lowest_empty": -0.98}}, "dipole_e_Å": 0.01}, {"state": "the surface with 2 hfac on its La atom and 2 H on its O atoms", "formula": "La₃₆C₁₀H₄O₅₈F₁₂", "other_starts_relaxed_by_dft_lie_higher_by_eV": [0.05, 0.05, 0.05], "bonded_neighbours_Å": {"La78": "8 O at 2.33 to 2.80", "H91": "O90 0.96", "H120": "O84 0.96"}, "bonds_that_tie_it_to_the_surface_Å": {"La78": [2.33, 2.34, 2.59, 2.68, 2.72]}, "ligands'_bonds_to_metal_atoms_Å": ["hfac: O92–La75 2.71, O92–La78 2.66, F102–La77 2.92, O104–La78 2.61", "hfac: O106–La75 2.92, O106–La76 2.69, O118–La76 2.73, O118–La78 2.80"], "rise_from_its_starting_place_Å": 0.07, "bader_charges_e": {"La78": 2.17, "O92": -1.24, "O104": -1.22, "O106": -1.23, "O118": -1.24, "sum over the ligands": -1.79}, "gap_eV": {"r²SCAN+rVV10": 2.01, "HSE06-D3(BJ)": 3.04}, "dipole_e_Å": -0.02}, {"state": "the surface with 3 hfac on its La atom and 3 H on its O atoms", "formula": "La₃₆C₁₅H₆O₆₀F₁₈", "other_starts_relaxed_by_dft_lie_higher_by_eV": [0.0, 0.15, 0.15], "bonded_neighbours_Å": {"La78": "8 O at 2.31 to 3.05", "H133": "O86 0.97", "H134": "O85 0.96", "H135": "O88 0.96"}, "bonds_that_tie_it_to_the_surface_Å": {"La78": [2.31, 2.35, 2.35, 2.62]}, "ligands'_bonds_to_metal_atoms_Å": ["hfac: O91–La74 2.94, O91–La75 2.65, O91–La78 2.89, O103–La75 2.82, O103–La76 2.70", "hfac: O105–La79 3.05, O105–La81 2.66, O117–La77 2.90, O117–La78 3.05, O117–La81 2.73", "hfac: O119–La78 2.67, F129–La79 2.83, O131–La78 2.92, O131–La79 2.70"], "rise_from_its_starting_place_Å": 0.41, "bader_charges_e": {"La78": 2.17, "O91": -1.24, "O103": -1.24, "O105": -1.23, "O117": -1.23, "O119": -1.21, "O131": -1.25, "sum over the ligands": -2.68}, "gap_eV": {"r²SCAN+rVV10": 1.98, "HSE06-D3(BJ)": 2.99}, "band_edges_from_the_vacuum_eV": {"r²SCAN+rVV10": {"highest_filled": -5.73, "lowest_empty": -3.75}, "HSE06-D3(BJ)": {"highest_filled": -6.35, "lowest_empty": -3.36}}, "dipole_e_Å": -0.14}, {"state": "Hhfac", "formula": "C₅H₂O₂F₆", "bonded_neighbours_Å": {"H1": "O14 1.01"}, "bader_charges_e": {"H1": 0.65, "O14": -1.16}}, {"state": "the surface without its La atom and with 3 H in its place", "formula": "La₃₅H₃O₅₄", "other_starts_relaxed_by_dft_lie_higher_by_eV": [0.25, 0.39, 0.44], "bonded_neighbours_Å": {"H90": "O85 0.96", "H91": "O86 0.96", "H92": "O89 0.96", "O85": "H90 0.96, La77 2.44, La74 2.44", "O86": "H91 0.96, La76 2.44, La75 2.45", "O89": "H92 0.96, La78 2.44, La80 2.45", "O70": "La61 2.47, La78 2.58, La76 2.59, La63 2.83, La60 2.84", "O72": "La62 2.45, La80 2.49, La77 2.66, La63 2.74, La59 2.90", "O69": "La56 2.45, La75 2.50, La74 2.65, La60 2.75, La59 2.90"}, "gap_eV": {"r²SCAN+rVV10": 4.36, "HSE06-D3(BJ)": 5.16}, "dipole_e_Å": 0.13}, {"state": "La(hfac)₃", "formula": "LaC₁₅H₃O₆F₁₈", "bonded_neighbours_Å": {"La1": "O42 2.41, O14 2.41, O2 2.41, O16 2.41, O28 2.41, O30 2.41"}, "bader_charges_e": {"La1": 2.32, "O2": -1.23, "O14": -1.23, "O16": -1.23, "O28": -1.23, "O30": -1.23, "O42": -1.23}, "homo_lumo_gap_eV": {"r²SCAN+rVV10": 3.34, "HSE06-D3(BJ)": 4.2}}, {"state": "H₂O", "formula": "H₂O", "bonded_neighbours_Å": {"H1": "O2 0.96"}, "bader_charges_e": {"H1": 0.57, "O2": -1.14}}]}, "notes_on_the_results": {"doubts": ["In the surface with 3 hfac on its La atom and 3 H on its O atoms the ligands come within 2.7 Å of their periodic images, so its energy is that of a crowded layer."]}, "run_times": ["r²SCAN+rVV10 relaxation in our DFT code, with the learned potential PET-MAD choosing the steps, 20 runs (90 to 135 atoms): 78 to 601 s each on 16 vCPUs (AMD EPYC, Intel Xeon).", "r²SCAN+rVV10 single point in our DFT code, with a search for lower electronic states, 20 runs (90 to 135 atoms): 153 to 730 s each on 16 vCPUs (AMD EPYC, AMD EPYC 9755, Intel Xeon).", "search for low forms with the learned potential PET-MAD and D3(BJ), 9 runs (92 to 135 atoms): 1,302 to 3,886 s each on 16 vCPUs (AMD EPYC, Intel Xeon).", "search for low forms with the learned potential PET-MAD and D3(BJ) (90 atoms): 1,950 s on 32 vCPUs (AMD EPYC).", "rev-vdW-DF2 single point in our DFT code, with a search for lower electronic states, 5 runs (90 to 135 atoms): 117 to 268 s each on 16 vCPUs (AMD EPYC, Intel Xeon).", "RPBE single point in our DFT code, with a search for lower electronic states, 5 runs (90 to 135 atoms): 108 to 425 s each on 16 vCPUs (AMD EPYC, Intel Xeon).", "HSE06-D3(BJ) single point in our DFT code, with a search for lower electronic states, 3 runs (90 to 92 atoms): 26 to 36 s each on one H200.", "ωB97M-V single point in our DFT code, with a search for lower electronic states, 2 runs (90 to 92 atoms): 84 to 90 s each on one H200.", "HSE06-D3(BJ) single point in our DFT code, with a search for lower electronic states, 2 runs (120 to 135 atoms): 1,295 to 2,195 s each on 16 vCPUs (AMD EPYC).", "a run of our DFT code that needed more memory, 3 runs (92 to 135 atoms): 259 to 2,628 s each on 16 vCPUs (AMD EPYC, Intel Xeon).", "ωB97M-V single point in our DFT code, with a search for lower electronic states, 3 runs (92 to 135 atoms): 91 to 120 s each on one H100.", "search for a molecule's low forms with the learned potential OrbMol-v2, 3 runs (3 to 43 atoms): 8 to 419 s each on 8 vCPUs (AMD EPYC).", "r²SCAN+rVV10 relaxation of a molecule in our DFT code, with the learned potential OrbMol-v2 choosing the steps, 3 runs (3 to 43 atoms): 14 to 311 s each on 16 vCPUs (AMD EPYC).", "r²SCAN+rVV10 single point of a molecule in our DFT code, with a search for lower electronic states, 2 runs (15 to 43 atoms): 29 to 159 s each on 16 vCPUs (AMD EPYC).", "rev-vdW-DF2 single point of a molecule in our DFT code, with a search for lower electronic states, 2 runs (15 to 43 atoms): 20 to 129 s each on 16 vCPUs (AMD EPYC).", "RPBE single point of a molecule in our DFT code, with a search for lower electronic states, 2 runs (15 to 43 atoms): 13 to 40 s each on 16 vCPUs (AMD EPYC).", "HSE06-D3(BJ) single point of a molecule in our DFT code, with a search for lower electronic states, 2 runs (15 to 43 atoms): 19 to 26 s each on one H200.", "ωB97M-V single point of a molecule in our DFT code, with a search for lower electronic states, 2 runs (15 to 43 atoms): 22 to 51 s each on one H200.", "r²SCAN+rVV10 single point of a molecule in our DFT code, with a search for lower electronic states (3 atoms): 32 s on 8 vCPUs (AMD EPYC).", "rev-vdW-DF2 single point of a molecule in our DFT code, with a search for lower electronic states (3 atoms): 18 s on 8 vCPUs (AMD EPYC).", "RPBE single point of a molecule in our DFT code, with a search for lower electronic states (3 atoms): 11 s on 8 vCPUs (AMD EPYC).", "HSE06-D3(BJ) single point of a molecule in our DFT code, with a search for lower electronic states (3 atoms): 20 s on 8 vCPUs (AMD EPYC).", "ωB97M-V single point of a molecule in our DFT code, with a search for lower electronic states (3 atoms): 66 s on 8 vCPUs (AMD EPYC).", "r²SCAN+rVV10 single point of the bulk crystal in our DFT code, with a search for lower electronic states (5 atoms): 5 s on 16 vCPUs (AMD EPYC).", "rev-vdW-DF2 single point of the bulk crystal in our DFT code, with a search for lower electronic states (5 atoms): 4 s on 16 vCPUs (AMD EPYC).", "RPBE single point of the bulk crystal in our DFT code, with a search for lower electronic states (5 atoms): 5 s on 16 vCPUs (AMD EPYC).", "HSE06-D3(BJ) single point of the bulk crystal in our DFT code, with a search for lower electronic states (5 atoms): 13 s on one H200.", "ωB97M-V single point of the bulk crystal in our DFT code, with a search for lower electronic states (5 atoms): 15 s on one H200."]}